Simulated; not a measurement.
{"formula": "FeRuRhSn", "space_group": "F-43m", "property": "relaxed structure and formation energy", "method": {"name": "r²SCAN", "program": "dft", "known_error": "On magnetic metals in our tests, it missed measured formation enthalpies by 0.08 eV per atom and volumes by 2% on average. Its competing phases and elements may have used any of our builds. Put on one zero, their energies agreed within 0.13 meV per atom in nine of ten, but about one magnetic run in fifty ended in another state."}, "notes": ["A learned potential took the relaxation's first steps, and DFT finished it. No distortion of lower symmetry was looked for, except any that an order of spins or orbitals brings, so the crystal may be unstable against one.", "The values with spin–orbit coupling rest on a further run, with no atom moved and the spins started along c. All the others leave it out.", "The hull is built from a list of measured and predicted phases of these elements, in the same method. Most of those were relaxed by a learned potential and then loosely by DFT, which in a few left the potential's cell as it was.", "In our tests the cohesive energies of 22 transition metals missed by 0.4 eV per atom on average, and a compound carries its elements' errors in proportion.", "The states at the Fermi level are averaged over about 0.1 eV.", "Our list of phases has no other structure of this formula, so none was compared.", "r²SCAN puts the magnetic metals Cr, Fe and Co too low in energy beside many of their compounds, so one that has been made can seem unstable, most of all where that element is among its competing phases. In our tests, the formation energies of CoSb, Co₂P, Zr₂Co, HfCo₂, FeGe, FeSi and Cr₃Si lay about 0.1 to 0.2 eV per atom above measured ones, but those of Pt's alloys with Cr or Fe (CrPt₃, FePt, FePt₃ and Fe₃Pt) lay about as far below. r²SCAN puts grey tin, the reference for Sn, about 0.1 eV per atom too far below white tin, the metal (against the real difference in Mehl et al., arXiv:2010.07168). So a metal's formation energy can be about 0.1 eV too high for each Sn atom, as our fit to measured intermetallics also finds, with a wide scatter. That changes its energy above the hull only where elemental Sn is a competing phase.", "The magnetic orders were compared without spin–orbit coupling, which is strong on Ru, and can change which is lowest.", "r²SCAN can give a metal moments that are too large, or that the real one lacks, and can choose the wrong order."], "structure": {"cell": {"a": 6.202}, "sites": [["Fe", "4a", 0, 0, 0], ["Ru", "4c", 0.25, 0.25, 0.25], ["Rh", "4d", 0.75, 0.75, 0.75], ["Sn", "4b", 0.5, 0.5, 0.5]], "relaxed_in": "r²SCAN", "before_relaxation": {"source": "a calculated one from the Alexandria database", "space_group": "F-43m", "cell": {"a": 6.243}, "sites": [["Fe", "4a", 0, 0, 0], ["Ru", "4c", 0.25, 0.25, 0.25], ["Rh", "4d", 0.75, 0.75, 0.75], ["Sn", "4b", 0.5, 0.5, 0.5]]}}, "values": {"formation_energy_eV_per_atom": -0.251, "energy_above_hull_meV_per_atom": 0, "cohesive_energy_eV_per_atom": 5.17, "band_gap_eV": 0.0, "states_at_fermi_level_per_eV_per_atom": 0.52, "unenhanced_sommerfeld_coefficient_mJ_per_K2_per_mol_of_atoms": 1.22, "density_g_per_cm3": 10.54, "volume_Å3_per_atom": 14.91, "magnetic_order": "ferromagnetic", "kind_of_order_is_decided_in_this_method": true, "net_moment_μB_per_formula_unit": 4.68, "formation_energy_with_spin_orbit_eV_per_atom": -0.247, "band_gap_with_spin_orbit_eV": 0.0, "states_at_fermi_level_with_spin_orbit_per_eV_per_atom": 0.5, "dimensions_of_bonding": 3, "is_polar": false, "nearest_neighbours_Å": {"Fe–Rh": 2.69, "Fe–Ru": 2.69, "Ru–Sn": 2.69}, "neighbours": {"Fe": "4 Ru at 2.69 Å, 4 Rh at 2.69 Å and 6 Sn at 3.10 Å", "Ru": "4 Fe at 2.69 Å, 4 Sn at 2.69 Å and 6 Rh at 3.10 Å", "Rh": "4 Fe at 2.69 Å, 4 Sn at 2.69 Å and 6 Ru at 3.10 Å", "Sn": "4 Ru at 2.69 Å, 4 Rh at 2.69 Å and 6 Fe at 3.10 Å"}, "lowest_mixture_of_other_formulas": [{"formula": "RhSn", "space_group": "Pnma", "share_of_atoms": 0.375, "formation_energy_eV_per_atom": -0.488, "structure_is_by_analogy": true}, {"formula": "Fe3Rh", "space_group": "P4/mmm", "share_of_atoms": 0.25, "formation_energy_eV_per_atom": -0.165, "structure_is_from": "Alexandria"}, {"formula": "Ru2FeSn", "space_group": "Fm-3m", "share_of_atoms": 0.25, "formation_energy_eV_per_atom": -0.104, "structure_is_from": "the Materials Project"}, {"formula": "Ru", "share_of_atoms": 0.125}], "energy_above_that_mixture_meV_per_atom": -1}, "notes_on_the_results": {"notes": ["The formation energy is relative to ferromagnetic bcc Fe, hcp Ru, fcc Rh and grey Sn.", "The RhSn in the mixture lies 27 meV per atom below a measured form, which is in space group P2_13 (COD 1538742)."]}, "run_times": {"relaxation_and_ground_state": ["The learned potential PET-OMat, first guess at the structure, which DFT may not use (4 atoms): 8 s on 4 vCPUs (Intel Xeon).", "r²SCAN single point, 8 runs: from 6 s (4 atoms, 9×9×9 k-mesh, light settings) to 84 s (8 atoms, 720 k-points, spin-polarised) on 4 vCPUs (Intel Xeon), summing to 2.9 min.", "r²SCAN single point, 3 runs (16 atoms, spin-polarised): from 16 s (256 k-points, light settings) to 46 s (432 k-points) on 16 vCPUs (Intel Xeon), summing to 81 s.", "r²SCAN relaxation (4 atoms, 9×9×9 k-mesh, spin-polarised, 4 steps): 24 s on 4 vCPUs (Intel Xeon).", "r²SCAN relaxation, 3 runs (spin-polarised): from 14 s (4 atoms, 15×15×15 k-mesh, 4 steps) to 19 s (16 atoms, 196 k-points, 5 steps) on 16 vCPUs, summing to 52 s.", "r²SCAN single point with band energies, 2 runs (4 atoms, 15×15×15 k-mesh, spin-polarised): 25 s (bands at 12 k-points) and 43 s (bands at 132 k-points) on 4 vCPUs (Intel Xeon).", "r²SCAN single point with density of states (4 atoms, 13×13×13 k-mesh, spin-polarised): 28 s on 4 vCPUs (Intel Xeon).", "r²SCAN+SOC single point with density of states (4 atoms, 13×13×13 k-mesh): 36 s on 16 vCPUs (Intel Xeon).", "Together these used 65 vCPU-minutes."]}}